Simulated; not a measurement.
{"formula": "Sr2CrCl6", "space_group": "P2_1/c", "property": "relaxed structure and formation energy", "method": {"name": "r²SCAN+U+rVV10 (U = 1 eV on Cr)", "program": "dft", "known_error": "On oxides and halides with a U in our tests, it missed measured formation enthalpies by 0.03 eV per atom and volumes by 2% on average. Its competing phases and elements may have used any of our builds. Put on one zero, their energies agreed within 0.13 meV per atom in nine of ten, but about one magnetic run in fifty ended in another state."}, "notes": ["A learned potential took the relaxation's first steps, and DFT finished it. No distortion of lower symmetry was looked for, except any that an order of spins or orbitals brings, so the crystal may be unstable against one.", "The hull is built from a list of measured and predicted phases of these elements, in the same method. Most of those were relaxed by a learned potential and then loosely by DFT, which in a few left the potential's cell as it was.", "The energies of the metals with a U, and of O₂, F₂ and Cl₂, each have a shift that is fitted to measured formation enthalpies.", "A label such as Cl1 counts that element's sites, in the structure's order.", "Our list of phases has no other structure of this formula, so none was compared.", "In our tests on five chlorides and bromides, the gap in r²SCAN with a U was up to 1.5 eV too narrow.", "r²SCAN+U+rVV10 can choose the wrong magnetic order, or give one to a crystal that really has none."], "caution": "Some of these results are doubtful; see the notes after them.", "structure": {"cell": {"a": 6.33, "b": 7.773, "c": 10.987, "beta": 123.94}, "sites": [["Sr", "4e", 0.2857, 0.1145, 0.7409], ["Cr", "2a", 0, 0, 0], ["Cl", "4e", 0.1393, 0.0282, 0.25], ["Cl", "4e", 0.2223, 0.6831, 0.0583], ["Cl", "4e", 0.3736, 0.1573, 0.0516]], "relaxed_in": "r²SCAN+U+rVV10 (U = 1 eV on Cr)", "before_relaxation": {"source": "a calculated one from the Alexandria database", "space_group": "P2_1/c", "cell": {"a": 6.518, "b": 7.891, "c": 11.245, "beta": 124.5}, "sites": [["Sr", "4e", 0.2801, 0.1156, 0.7394], ["Cr", "2a", 0, 0, 0], ["Cl", "4e", 0.1258, 0.032, 0.243], ["Cl", "4e", 0.2281, 0.6794, 0.0615], ["Cl", "4e", 0.3643, 0.1503, 0.0535]]}}, "values": {"formation_energy_eV_per_atom": -2.353, "energy_above_hull_meV_per_atom": 1, "band_gap_eV": 1.64, "gap_is_direct": true, "least_direct_gap_eV": 1.64, "density_g_per_cm3": 3.26, "volume_Å3_per_atom": 24.92, "magnetic_order": "ferromagnetic", "kind_of_order_is_decided_in_this_method": false, "net_moment_μB_per_formula_unit": 4.0, "dimensions_of_bonding": 3, "is_polar": false, "nearest_neighbours_Å": {"Cr–Cl": 2.38, "Sr–Cl": 2.94}, "neighbours": {"Sr": "9 Cl (8 at 2.94 to 3.15 and 1 at 3.75 Å) and 1 Cr at 3.73 Å", "Cr": "6 Cl (2 at 2.38, 2 at 2.43 and 2 at 2.73 Å) [CrCl₆ octahedron, uneven bonds, angles 85 to 95°]", "Cl1": "1 Cr at 2.38 Å and 3 Sr (1 at 2.95, 1 at 2.96 and 1 at 3.75 Å)", "Cl2": "1 Cr at 2.73 Å and 3 Sr (1 at 2.94, 1 at 3.06 and 1 at 3.10 Å)", "Cl3": "1 Cr at 2.43 Å and 3 Sr (1 at 2.97, 1 at 3.01 and 1 at 3.15 Å)"}, "lowest_mixture_of_other_formulas": [{"formula": "SrCl2", "space_group": "Pnma", "share_of_atoms": 0.667, "formation_energy_eV_per_atom": -2.857, "structure_is_by_analogy": true}, {"formula": "CrCl2", "space_group": "Cmc2_1", "share_of_atoms": 0.333, "formation_energy_eV_per_atom": -1.348, "structure_is_by_analogy": true}], "energy_above_that_mixture_meV_per_atom": 1}, "notes_on_the_results": {"notes": ["The lowest orders that were compared lie within 1 meV per magnetic atom of each other, so in this method the crystal would order only below about 10 K, if at all, unless other pairs of spins couple more strongly.", "Through its 9 Cl, Sr shares faces with 2 Sr and 2 Cr, edges with 2 Sr and 1 Cr, and corners with 8 Sr and 1 Cr. Through its 6 Cl, Cr shares faces with 4 Sr, edges with 2 Sr, and corners with 2 Sr.", "The formation energy is relative to fcc Sr (ferromagnetic in r²SCAN+rVV10, unlike the real metal; the moments lower that metal by about 8 meV per Sr atom), Cr's fitted energy and Cl₂'s fitted energy.", "The SrCl₂ in the mixture lies 9 meV per atom below a measured form, which is in space group Fm-3m (COD 1541509).", "The CrCl₂ in the mixture lies 2 meV per atom below a measured form, which is in space group Pnnm (COD 2310476).", "The magnetic order is undecided, since the lowest states are too close to rank with confidence.", "The gap depends on the order: in r²SCAN+U+rVV10 and on the same k-points, another state, with opposed spins and no net moment, has a gap that is 0.05 eV wider.", "Occupations of the d shells' natural orbitals, out of 1 for each spin, with U = 1 eV on Cr: Cr, majority 0.99 × 3, 0.98, 0.28 and minority 0.18, 0.09, 0.05, 0.04 × 2.", "The electrons with a U may settle in several states, and this is the lowest that a search found in this cell.", "The band gap is direct, at Γ. Both edges of the gap belong to the majority spin. The conduction bands are as low at a point near k = (0.15, 0, 0.09), to within 0.01 eV. Here k is in the reciprocal axes of the conventional cell."]}, "run_times": {"relaxation_and_ground_state": ["The learned potential PET-OMat, first guess at the structure, which DFT may not use (18 atoms): 11 s on 4 vCPUs (AMD EPYC).", "r²SCAN+U+rVV10 single point, 9 runs (spin-polarised): from 7 s (18 atoms, 16 k-points, light settings) to 61 s (36 atoms, 40 k-points) on 16 vCPUs (Intel Xeon), summing to 2.8 min.", "r²SCAN+U+rVV10 single point, 4 runs (18 atoms, spin-polarised, light settings): from 20 s to 24 s (both of those: 16 k-points) on 4 vCPUs (Intel Xeon), summing to 85 s.", "r²SCAN+U+rVV10 search for the lowest filling of the orbitals, 2 runs (18 atoms, 8 k-points, spin-polarised, light settings): 44 to 45 s each on 4 vCPUs (Intel Xeon).", "r²SCAN+U+rVV10 relaxation (18 atoms, 24 k-points, spin-polarised, 6 steps): 24 s on 16 vCPUs (Intel Xeon).", "r²SCAN+U+rVV10 single point with band energies, 3 runs (18 atoms, 80 k-points, spin-polarised): from 25 s (bands at 17 k-points) to 90 s (bands at 10 k-points) on 16 vCPUs (Intel Xeon), summing to 2.5 min.", "Together these used 1.7 vCPU-hours."]}}